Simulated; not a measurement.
{"formula": "Rb2NiSb2", "space_group": "Cmcm", "property": "spin–orbit splittings at the band edges", "method": {"name": "r²SCAN with spin–orbit coupling", "program": "dft", "known_error": "In our tests on 11 semiconductors with no atom heavier than tellurium, r²SCAN's split-off energies were typically 5% under the measured ones (in Carrier and Wei, arXiv:cond-mat/0403409), while its gaps are usually too narrow, and its spin splittings have had only one test against measurement (Sakano et al., arXiv:1205.3005)."}, "notes": ["The bands, and so the gap, were made self-consistent with spin–orbit coupling, with no atom moved.", "The crystal has an inversion, which with time reversal keeps every level twofold, so no band's spins are split.", "Coordinates of k are in the reciprocal axes of the conventional cell.", "The remaining notes are on the crystal's structure and ground state.", "Without spin–orbit coupling, a narrow gap in r²SCAN+rVV10 of a compound of Sb, Te, Hg or Tl can be too wide as well as too narrow."], "values": {"r²SCAN_gap_without_the_coupling_eV": 0.39, "r²SCAN_gap_with_the_coupling_eV": 0.41, "valence_top_at": "Γ", "conduction_bottom_at": "near k = (0.49, 0.03, 0)", "valence_spin_splitting_meV": 0, "valence_spin_splitting_coefficient_α_eV_Å": 0, "conduction_spin_splitting_meV": 0, "conduction_spin_splitting_coefficient_α_eV_Å": 0}, "structure": {"cell": {"a": 7.352, "b": 14.24, "c": 6.341}, "sites": [["Rb", "4c", 0, 0.1994, 0.25], ["Rb", "4c", 0, 0.6095, 0.25], ["Ni", "4a", 0, 0, 0], ["Sb", "8g", 0.1901, 0.9036, 0.25]], "relaxed_in": "r²SCAN+rVV10", "starting_structure": "a calculated one from the Open Quantum Materials Database"}, "ground_state": {"method": "r²SCAN+rVV10", "program": "dft", "energy_above_hull_meV_per_atom": 33, "magnetic_order": "none"}, "notes_on_the_results": {"notes": ["Without the coupling, neither edge is a threefold level that lies clear of the other bands, so no split-off energy is given."]}, "run_times": {"this_property": ["r²SCAN single point, 2 runs (10 atoms): 11 s (36 k-points) and 18 s (120 k-points) on 4 vCPUs (Intel Xeon).", "r²SCAN single point with band energies (10 atoms, 96 k-points, bands at 85 k-points): 20 s on 16 vCPUs (Intel Xeon).", "r²SCAN single point with band energies, 4 runs (10 atoms, 96 k-points): from 21 s (bands at 10 k-points) to 28 s (bands at 29 k-points) on 4 vCPUs (Intel Xeon), summing to 1.7 min.", "r²SCAN+SOC single point with band energies (10 atoms, 48 k-points, with a search for the band edges over many further k-points): 20 s on 16 vCPUs (AMD EPYC).", "Together these used 19 vCPU-minutes."]}}